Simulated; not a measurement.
{"series": "A molecule breaks one of a surface atom's bonds (the etchant: H₂; the proton's relay: none; the surface: α-quartz SiO₂(0001) with 9.7 geminal silanols per nm²; the site: 1; the atom's end groups at first: F₂; the kind of bond: one to the solid; the earlier steps' gas: HF)", "what_changes": "the number of earlier steps on that atom", "about": "These values are gathered from the members' own records, and the series may have further members that aren't given here. A pair of members is compared in the methods that have both. The methods disagree on it if two put it in opposite orders, each by more than any stated margin, and it's otherwise too close to tell if one is within that margin. Signs are counted likewise. A percentage is null where the mean size is within the margin. Agreement between methods doesn't show that they're right.", "quantities": [{"quantity": "the barrier from the lowest earlier minimum on the surface to the saddle, in eV", "methods_and_checks": ["Plane-wave PAW DFT on slabs in VASP 6.6.1, with no zero-point terms. A learned potential proposed the structures, r²SCAN+rVV10 converged them, and any other method is a single point on those. Where 17 saddles from the same search were set against experiments, mostly for small molecules on silicon and metals, r²SCAN+rVV10's energy from the gas was off by 0.38 eV on average (70% of their mean size), and too low in 16. Against seven measured activation energies of eliminations from silanes, halodisilanes and germanes in the gas, r²SCAN+rVV10 with zero-point terms was off by 0.18 eV on average (8%), and missed our mark on the changes between like reactions (0.28 eV off, or about 100% of their mean size). On those molecules ωB97M-V (7%) and CCSD(T) (5%) met our marks. The highest step of one atom's removal didn't predict the measured activation energies of eight whole etches of Si and SiO₂, and missed our mark. Three of those, all by halogens or their atoms, had a stage for which no path to a stable product was found, and the other five were off by 0.8 eV on average (about 80%). These checks, and any counts of repeated searches, are from calculations in our DFT code, another code. The quickest 26 of 28 steps that were searched afresh in both codes had the same sort of outcome, though in one a search found only a part of the path. Their r²SCAN+rVV10 barriers and other energies differed by a mean 0.018 eV (under 2%), and by at most 0.05 eV but for two reaction energies (0.13 and 0.28 eV), whose searches probably found different products. The other 2 weren't compared. RPBE has no dispersion term, so can put a state that dispersion binds, as it does a large adsorbed molecule, far too high. The methods' agreement is therefore also counted without it. A value “on a cluster” is a hybrid's on the slab, corrected to the named method on a cluster that is cut from it, and so isn't independent of that hybrid's."], "members": [{"member": "0, (*O)₂SiF₂, bond to *O (a back bond)", "note": "Its own record lists a doubt.", "r²SCAN+rVV10": 2.49, "CCSD(T) on a cluster": 2.79, "HSE06-D3(BJ)": 2.5, "rev-vdW-DF2": 2.43, "RPBE": 2.55, "ωB97M-V on a cluster": 2.65}, {"member": "1, (*O)SiF₃, bond to *O (a back bond)", "r²SCAN+rVV10": 2.17, "CCSD(T) on a cluster": 2.41, "HSE06-D3(BJ)": 2.11, "rev-vdW-DF2": 2.1, "RPBE": 2.31, "ωB97M-V on a cluster": 2.25}], "agreement": {"margin": 0.03, "all methods but CCSD(T) on a cluster and RPBE and ωB97M-V on a cluster": {"on_each_member's_sign": {"agree": 2, "disagree": 0}, "on_each_pair's_order": {"agree": 1, "disagree": 0}}, "all methods": {"on_each_member's_sign": {"agree": 2, "disagree": 0}, "on_each_pair's_order": {"agree": 1, "disagree": 0}}, "HSE06-D3(BJ) against r²SCAN+rVV10": {"on_each_member's_sign": {"agree": 2, "disagree": 0}, "on_each_pair's_order": {"agree": 1, "disagree": 0}, "mean_difference": -0.025, "mean_absolute_difference_as_percent_of_the_mean_size": 1.5, "mean_absolute_difference_in_changes_between_members_as_percent_of_their_mean_size": 21.9}, "rev-vdW-DF2 against r²SCAN+rVV10": {"on_each_member's_sign": {"agree": 2, "disagree": 0}, "on_each_pair's_order": {"agree": 1, "disagree": 0}, "mean_difference": -0.065, "mean_absolute_difference_as_percent_of_the_mean_size": 2.8, "mean_absolute_difference_in_changes_between_members_as_percent_of_their_mean_size": 3.1}, "CCSD(T) on a cluster against r²SCAN+rVV10": {"on_each_member's_sign": {"agree": 2, "disagree": 0}, "on_each_pair's_order": {"agree": 1, "disagree": 0}, "mean_difference": 0.27, "mean_absolute_difference_as_percent_of_the_mean_size": 11.6, "mean_absolute_difference_in_changes_between_members_as_percent_of_their_mean_size": 18.7}, "RPBE against r²SCAN+rVV10": {"on_each_member's_sign": {"agree": 2, "disagree": 0}, "on_each_pair's_order": {"agree": 1, "disagree": 0}, "mean_difference": 0.1, "mean_absolute_difference_as_percent_of_the_mean_size": 4.3, "mean_absolute_difference_in_changes_between_members_as_percent_of_their_mean_size": 25.0}, "ωB97M-V on a cluster against r²SCAN+rVV10": {"on_each_member's_sign": {"agree": 2, "disagree": 0}, "on_each_pair's_order": {"agree": 1, "disagree": 0}, "mean_difference": 0.12, "mean_absolute_difference_as_percent_of_the_mean_size": 5.2, "mean_absolute_difference_in_changes_between_members_as_percent_of_their_mean_size": 25.0}}}, {"quantity": "the largest rise on the whole way from the reactants to the products, any desorption included, in eV", "methods_and_checks": ["Plane-wave PAW DFT on slabs in VASP 6.6.1, with no zero-point terms. A learned potential proposed the structures, r²SCAN+rVV10 converged them, and any other method is a single point on those. Where 17 saddles from the same search were set against experiments, mostly for small molecules on silicon and metals, r²SCAN+rVV10's energy from the gas was off by 0.38 eV on average (70% of their mean size), and too low in 16. Against seven measured activation energies of eliminations from silanes, halodisilanes and germanes in the gas, r²SCAN+rVV10 with zero-point terms was off by 0.18 eV on average (8%), and missed our mark on the changes between like reactions (0.28 eV off, or about 100% of their mean size). On those molecules ωB97M-V (7%) and CCSD(T) (5%) met our marks. The highest step of one atom's removal didn't predict the measured activation energies of eight whole etches of Si and SiO₂, and missed our mark. Three of those, all by halogens or their atoms, had a stage for which no path to a stable product was found, and the other five were off by 0.8 eV on average (about 80%). These checks, and any counts of repeated searches, are from calculations in our DFT code, another code. The quickest 26 of 28 steps that were searched afresh in both codes had the same sort of outcome, though in one a search found only a part of the path. Their r²SCAN+rVV10 barriers and other energies differed by a mean 0.018 eV (under 2%), and by at most 0.05 eV but for two reaction energies (0.13 and 0.28 eV), whose searches probably found different products. The other 2 weren't compared. RPBE has no dispersion term, so can put a state that dispersion binds, as it does a large adsorbed molecule, far too high. The methods' agreement is therefore also counted without it. A value “on a cluster” is a hybrid's on the slab, corrected to the named method on a cluster that is cut from it, and so isn't independent of that hybrid's."], "members": [{"member": "0, (*O)₂SiF₂, bond to *O (a back bond)", "note": "Its own record lists a doubt.", "r²SCAN+rVV10": 2.49, "CCSD(T) on a cluster": 2.79, "HSE06-D3(BJ)": 2.5, "rev-vdW-DF2": 2.43, "RPBE": 2.55, "ωB97M-V on a cluster": 2.65}, {"member": "1, (*O)SiF₃, bond to *O (a back bond)", "r²SCAN+rVV10": 2.17, "CCSD(T) on a cluster": 2.41, "HSE06-D3(BJ)": 2.11, "rev-vdW-DF2": 2.1, "RPBE": 2.31, "ωB97M-V on a cluster": 2.25}], "agreement": {"margin": 0.03, "all methods but CCSD(T) on a cluster and RPBE and ωB97M-V on a cluster": {"on_each_member's_sign": {"agree": 2, "disagree": 0}, "on_each_pair's_order": {"agree": 1, "disagree": 0}}, "all methods": {"on_each_member's_sign": {"agree": 2, "disagree": 0}, "on_each_pair's_order": {"agree": 1, "disagree": 0}}, "HSE06-D3(BJ) against r²SCAN+rVV10": {"on_each_member's_sign": {"agree": 2, "disagree": 0}, "on_each_pair's_order": {"agree": 1, "disagree": 0}, "mean_difference": -0.025, "mean_absolute_difference_as_percent_of_the_mean_size": 1.5, "mean_absolute_difference_in_changes_between_members_as_percent_of_their_mean_size": 21.9}, "rev-vdW-DF2 against r²SCAN+rVV10": {"on_each_member's_sign": {"agree": 2, "disagree": 0}, "on_each_pair's_order": {"agree": 1, "disagree": 0}, "mean_difference": -0.065, "mean_absolute_difference_as_percent_of_the_mean_size": 2.8, "mean_absolute_difference_in_changes_between_members_as_percent_of_their_mean_size": 3.1}, "CCSD(T) on a cluster against r²SCAN+rVV10": {"on_each_member's_sign": {"agree": 2, "disagree": 0}, "on_each_pair's_order": {"agree": 1, "disagree": 0}, "mean_difference": 0.27, "mean_absolute_difference_as_percent_of_the_mean_size": 11.6, "mean_absolute_difference_in_changes_between_members_as_percent_of_their_mean_size": 18.7}, "RPBE against r²SCAN+rVV10": {"on_each_member's_sign": {"agree": 2, "disagree": 0}, "on_each_pair's_order": {"agree": 1, "disagree": 0}, "mean_difference": 0.1, "mean_absolute_difference_as_percent_of_the_mean_size": 4.3, "mean_absolute_difference_in_changes_between_members_as_percent_of_their_mean_size": 25.0}, "ωB97M-V on a cluster against r²SCAN+rVV10": {"on_each_member's_sign": {"agree": 2, "disagree": 0}, "on_each_pair's_order": {"agree": 1, "disagree": 0}, "mean_difference": 0.12, "mean_absolute_difference_as_percent_of_the_mean_size": 5.2, "mean_absolute_difference_in_changes_between_members_as_percent_of_their_mean_size": 25.0}}}, {"quantity": "the saddle's energy from the gas, in eV", "methods_and_checks": ["Plane-wave PAW DFT on slabs in VASP 6.6.1, with no zero-point terms. A learned potential proposed the structures, r²SCAN+rVV10 converged them, and any other method is a single point on those. Where 17 saddles from the same search were set against experiments, mostly for small molecules on silicon and metals, r²SCAN+rVV10's energy from the gas was off by 0.38 eV on average (70% of their mean size), and too low in 16. Against seven measured activation energies of eliminations from silanes, halodisilanes and germanes in the gas, r²SCAN+rVV10 with zero-point terms was off by 0.18 eV on average (8%), and missed our mark on the changes between like reactions (0.28 eV off, or about 100% of their mean size). On those molecules ωB97M-V (7%) and CCSD(T) (5%) met our marks. The highest step of one atom's removal didn't predict the measured activation energies of eight whole etches of Si and SiO₂, and missed our mark. Three of those, all by halogens or their atoms, had a stage for which no path to a stable product was found, and the other five were off by 0.8 eV on average (about 80%). These checks, and any counts of repeated searches, are from calculations in our DFT code, another code. The quickest 26 of 28 steps that were searched afresh in both codes had the same sort of outcome, though in one a search found only a part of the path. Their r²SCAN+rVV10 barriers and other energies differed by a mean 0.018 eV (under 2%), and by at most 0.05 eV but for two reaction energies (0.13 and 0.28 eV), whose searches probably found different products. The other 2 weren't compared. RPBE has no dispersion term, so can put a state that dispersion binds, as it does a large adsorbed molecule, far too high. The methods' agreement is therefore also counted without it. A value “on a cluster” is a hybrid's on the slab, corrected to the named method on a cluster that is cut from it, and so isn't independent of that hybrid's."], "members": [{"member": "0, (*O)₂SiF₂, bond to *O (a back bond)", "note": "Its own record lists a doubt.", "r²SCAN+rVV10": 2.41, "CCSD(T) on a cluster": 2.7, "HSE06-D3(BJ)": 2.41, "rev-vdW-DF2": 2.35, "RPBE": 2.57, "ωB97M-V on a cluster": 2.56}, {"member": "1, (*O)SiF₃, bond to *O (a back bond)", "r²SCAN+rVV10": 2.07, "CCSD(T) on a cluster": 2.31, "HSE06-D3(BJ)": 2.0, "rev-vdW-DF2": 2.01, "RPBE": 2.32, "ωB97M-V on a cluster": 2.16}], "agreement": {"margin": 0.03, "all methods but CCSD(T) on a cluster and RPBE and ωB97M-V on a cluster": {"on_each_member's_sign": {"agree": 2, "disagree": 0}, "on_each_pair's_order": {"agree": 1, "disagree": 0}}, "all methods": {"on_each_member's_sign": {"agree": 2, "disagree": 0}, "on_each_pair's_order": {"agree": 1, "disagree": 0}}, "HSE06-D3(BJ) against r²SCAN+rVV10": {"on_each_member's_sign": {"agree": 2, "disagree": 0}, "on_each_pair's_order": {"agree": 1, "disagree": 0}, "mean_difference": -0.035, "mean_absolute_difference_as_percent_of_the_mean_size": 1.6, "mean_absolute_difference_in_changes_between_members_as_percent_of_their_mean_size": 20.6}, "rev-vdW-DF2 against r²SCAN+rVV10": {"on_each_member's_sign": {"agree": 2, "disagree": 0}, "on_each_pair's_order": {"agree": 1, "disagree": 0}, "mean_difference": -0.06, "mean_absolute_difference_as_percent_of_the_mean_size": 2.7, "mean_absolute_difference_in_changes_between_members_as_percent_of_their_mean_size": 0.0}, "CCSD(T) on a cluster against r²SCAN+rVV10": {"on_each_member's_sign": {"agree": 2, "disagree": 0}, "on_each_pair's_order": {"agree": 1, "disagree": 0}, "mean_difference": 0.265, "mean_absolute_difference_as_percent_of_the_mean_size": 11.8, "mean_absolute_difference_in_changes_between_members_as_percent_of_their_mean_size": 14.7}, "RPBE against r²SCAN+rVV10": {"on_each_member's_sign": {"agree": 2, "disagree": 0}, "on_each_pair's_order": {"agree": 1, "disagree": 0}, "mean_difference": 0.205, "mean_absolute_difference_as_percent_of_the_mean_size": 9.2, "mean_absolute_difference_in_changes_between_members_as_percent_of_their_mean_size": 26.5}, "ωB97M-V on a cluster against r²SCAN+rVV10": {"on_each_member's_sign": {"agree": 2, "disagree": 0}, "on_each_pair's_order": {"agree": 1, "disagree": 0}, "mean_difference": 0.12, "mean_absolute_difference_as_percent_of_the_mean_size": 5.4, "mean_absolute_difference_in_changes_between_members_as_percent_of_their_mean_size": 17.6}}}, {"quantity": "the adsorption energy, in eV", "methods_and_checks": ["Plane-wave PAW DFT on slabs in VASP 6.6.1, with no zero-point terms. A learned potential proposed the structures, r²SCAN+rVV10 converged them, and any other method is a single point on those. Where 17 saddles from the same search were set against experiments, mostly for small molecules on silicon and metals, r²SCAN+rVV10's energy from the gas was off by 0.38 eV on average (70% of their mean size), and too low in 16. Against seven measured activation energies of eliminations from silanes, halodisilanes and germanes in the gas, r²SCAN+rVV10 with zero-point terms was off by 0.18 eV on average (8%), and missed our mark on the changes between like reactions (0.28 eV off, or about 100% of their mean size). On those molecules ωB97M-V (7%) and CCSD(T) (5%) met our marks. The highest step of one atom's removal didn't predict the measured activation energies of eight whole etches of Si and SiO₂, and missed our mark. Three of those, all by halogens or their atoms, had a stage for which no path to a stable product was found, and the other five were off by 0.8 eV on average (about 80%). These checks, and any counts of repeated searches, are from calculations in our DFT code, another code. The quickest 26 of 28 steps that were searched afresh in both codes had the same sort of outcome, though in one a search found only a part of the path. Their r²SCAN+rVV10 barriers and other energies differed by a mean 0.018 eV (under 2%), and by at most 0.05 eV but for two reaction energies (0.13 and 0.28 eV), whose searches probably found different products. The other 2 weren't compared. RPBE has no dispersion term, so can put a state that dispersion binds, as it does a large adsorbed molecule, far too high. The methods' agreement is therefore also counted without it. A value “on a cluster” is a hybrid's on the slab, corrected to the named method on a cluster that is cut from it, and so isn't independent of that hybrid's."], "members": [{"member": "0, (*O)₂SiF₂, bond to *O (a back bond)", "note": "Its own record lists a doubt.", "r²SCAN+rVV10": -0.09, "CCSD(T) on a cluster": -0.09, "HSE06-D3(BJ)": -0.09, "rev-vdW-DF2": -0.08, "RPBE": 0.02, "ωB97M-V on a cluster": -0.09}, {"member": "1, (*O)SiF₃, bond to *O (a back bond)", "r²SCAN+rVV10": -0.1, "CCSD(T) on a cluster": -0.1, "HSE06-D3(BJ)": -0.1, "rev-vdW-DF2": -0.09, "RPBE": 0.02, "ωB97M-V on a cluster": -0.1}], "agreement": {"margin": 0.03, "all methods but CCSD(T) on a cluster and RPBE and ωB97M-V on a cluster": {"on_each_member's_sign": {"agree": 2, "disagree": 0}, "on_each_pair's_order": {"agree": 0, "disagree": 0, "too_close_to_tell": 1}}, "all methods": {"on_each_member's_sign": {"agree": 0, "disagree": 0, "too_close_to_tell": 2}, "on_each_pair's_order": {"agree": 0, "disagree": 0, "too_close_to_tell": 1}}, "HSE06-D3(BJ) against r²SCAN+rVV10": {"on_each_member's_sign": {"agree": 2, "disagree": 0}, "on_each_pair's_order": {"agree": 0, "disagree": 0, "too_close_to_tell": 1}, "mean_difference": 0.0, "mean_absolute_difference_as_percent_of_the_mean_size": 0.0, "mean_absolute_difference_in_changes_between_members_as_percent_of_their_mean_size": null}, "rev-vdW-DF2 against r²SCAN+rVV10": {"on_each_member's_sign": {"agree": 2, "disagree": 0}, "on_each_pair's_order": {"agree": 0, "disagree": 0, "too_close_to_tell": 1}, "mean_difference": 0.01, "mean_absolute_difference_as_percent_of_the_mean_size": 10.5, "mean_absolute_difference_in_changes_between_members_as_percent_of_their_mean_size": null}, "CCSD(T) on a cluster against r²SCAN+rVV10": {"on_each_member's_sign": {"agree": 2, "disagree": 0}, "on_each_pair's_order": {"agree": 0, "disagree": 0, "too_close_to_tell": 1}, "mean_difference": 0.0, "mean_absolute_difference_as_percent_of_the_mean_size": 0.0, "mean_absolute_difference_in_changes_between_members_as_percent_of_their_mean_size": null}, "RPBE against r²SCAN+rVV10": {"on_each_member's_sign": {"agree": 0, "disagree": 0, "too_close_to_tell": 2}, "on_each_pair's_order": {"agree": 0, "disagree": 0, "too_close_to_tell": 1}, "mean_difference": 0.115, "mean_absolute_difference_as_percent_of_the_mean_size": 121.1, "mean_absolute_difference_in_changes_between_members_as_percent_of_their_mean_size": null}, "ωB97M-V on a cluster against r²SCAN+rVV10": {"on_each_member's_sign": {"agree": 2, "disagree": 0}, "on_each_pair's_order": {"agree": 0, "disagree": 0, "too_close_to_tell": 1}, "mean_difference": 0.0, "mean_absolute_difference_as_percent_of_the_mean_size": 0.0, "mean_absolute_difference_in_changes_between_members_as_percent_of_their_mean_size": null}}}, {"quantity": "the reaction energy, in eV", "methods_and_checks": ["Plane-wave PAW DFT on slabs in VASP 6.6.1, with no zero-point terms. A learned potential proposed the structures, r²SCAN+rVV10 converged them, and any other method is a single point on those. Where 17 saddles from the same search were set against experiments, mostly for small molecules on silicon and metals, r²SCAN+rVV10's energy from the gas was off by 0.38 eV on average (70% of their mean size), and too low in 16. Against seven measured activation energies of eliminations from silanes, halodisilanes and germanes in the gas, r²SCAN+rVV10 with zero-point terms was off by 0.18 eV on average (8%), and missed our mark on the changes between like reactions (0.28 eV off, or about 100% of their mean size). On those molecules ωB97M-V (7%) and CCSD(T) (5%) met our marks. The highest step of one atom's removal didn't predict the measured activation energies of eight whole etches of Si and SiO₂, and missed our mark. Three of those, all by halogens or their atoms, had a stage for which no path to a stable product was found, and the other five were off by 0.8 eV on average (about 80%). These checks, and any counts of repeated searches, are from calculations in our DFT code, another code. The quickest 26 of 28 steps that were searched afresh in both codes had the same sort of outcome, though in one a search found only a part of the path. Their r²SCAN+rVV10 barriers and other energies differed by a mean 0.018 eV (under 2%), and by at most 0.05 eV but for two reaction energies (0.13 and 0.28 eV), whose searches probably found different products. The other 2 weren't compared. RPBE has no dispersion term, so can put a state that dispersion binds, as it does a large adsorbed molecule, far too high. The methods' agreement is therefore also counted without it. A value “on a cluster” is a hybrid's on the slab, corrected to the named method on a cluster that is cut from it, and so isn't independent of that hybrid's."], "members": [{"member": "0, (*O)₂SiF₂, bond to *O (a back bond)", "note": "Its own record lists a doubt. It's to the lowest product found. The path's own is +1.01 eV in r²SCAN+rVV10.", "r²SCAN+rVV10": 0.9, "HSE06-D3(BJ)": 0.82, "rev-vdW-DF2": 0.84, "RPBE": 1.07}, {"member": "1, (*O)SiF₃, bond to *O (a back bond)", "r²SCAN+rVV10": 1.15, "CCSD(T) on a cluster": 1.05, "HSE06-D3(BJ)": 0.93, "rev-vdW-DF2": 0.89, "RPBE": 0.02, "ωB97M-V on a cluster": 1.06}], "agreement": {"margin": 0.03, "all methods but RPBE and CCSD(T) on a cluster and ωB97M-V on a cluster": {"on_each_member's_sign": {"agree": 2, "disagree": 0}, "on_each_pair's_order": {"agree": 1, "disagree": 0}}, "all methods": {"on_each_member's_sign": {"agree": 1, "disagree": 0, "too_close_to_tell": 1}, "on_each_pair's_order": {"agree": 0, "disagree": 1}}, "HSE06-D3(BJ) against r²SCAN+rVV10": {"on_each_member's_sign": {"agree": 2, "disagree": 0}, "on_each_pair's_order": {"agree": 1, "disagree": 0}, "mean_difference": -0.15, "mean_absolute_difference_as_percent_of_the_mean_size": 14.6, "mean_absolute_difference_in_changes_between_members_as_percent_of_their_mean_size": 56.0}, "rev-vdW-DF2 against r²SCAN+rVV10": {"on_each_member's_sign": {"agree": 2, "disagree": 0}, "on_each_pair's_order": {"agree": 1, "disagree": 0}, "mean_difference": -0.16, "mean_absolute_difference_as_percent_of_the_mean_size": 15.6, "mean_absolute_difference_in_changes_between_members_as_percent_of_their_mean_size": 80.0}, "RPBE against r²SCAN+rVV10": {"on_each_member's_sign": {"agree": 1, "disagree": 0, "too_close_to_tell": 1}, "on_each_pair's_order": {"agree": 0, "disagree": 1}, "mean_difference": -0.48, "mean_absolute_difference_as_percent_of_the_mean_size": 63.4, "mean_absolute_difference_in_changes_between_members_as_percent_of_their_mean_size": 520.0}}}]}